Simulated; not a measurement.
{"formula": "Rb2WSCl5", "space_group": "I4mm", "property": "band gap", "method": {"name": "HSE06, without phonons or spin–orbit coupling", "program": "dft", "known_error": "In our one test on a magnet of a 4d or 5d metal HSE06's gap was about 2 eV wider than the measured one, and in 44 magnetic insulators of 3d metals it missed by 0.7 eV on average."}, "notes": ["Whether the gap is direct is judged in the zone of the magnetic cell, which is twice as large as the crystal's primitive cell and folds its bands.", "Spin–orbit coupling, which is left out, may change this gap.", "An atomic sphere holds only a third to three quarters of a 4d or 5d ion's spin.", "The remaining notes are on the crystal's structure and ground state.", "The magnetic orders were compared without spin–orbit coupling, which is strong on W, and can change which is lowest.", "r²SCAN+U+rVV10 can choose the wrong magnetic order, or give one to a crystal that really has none.", "A U can give moments to a compound with one d electron that really has none, as it does the metal SrVO₃, and VO₂, whose ions really pair."], "caution": "The crystal's structure or ground state is in some doubt; see the notes after the results.", "structure": {"cell": {"a": 7.118, "c": 9.555}, "sites": [["Rb", "4b", 0, 0.5, 0], ["W", "2a", 0, 0, 0.2232], ["S", "2a", 0, 0, -0.0017], ["Cl", "2a", 0, 0, 0.4862], ["Cl", "8c", 0.2381, 0.2381, 0.2504]], "relaxed_in": "r²SCAN+U+rVV10 (U = 3 eV on W)", "starting_structure": "a calculated one from the Alexandria database"}, "values": {"band_gap_eV": 2.06, "gap_type": "direct", "least_direct_gap_eV": 2.06, "band_gap_with_spin_orbit_eV": null, "sizes_of_the_largest_moments_within_atomic_spheres_μB": {"W": 0.58}}, "ground_state": {"method": "r²SCAN+U+rVV10", "program": "dft", "energy_above_hull_meV_per_atom": 41, "band_gap_eV": 2.02, "band_gap_with_spin_orbit_eV": 1.94, "magnetic_order": "antiferromagnetic"}, "notes_on_the_results": {"notes": ["HSE06 with spin–orbit coupling isn't set up here for magnets. The change that the coupling makes in r²SCAN+U+rVV10 would leave a gap of 1.98 eV, but what it does to this partly filled shell there needn't hold in HSE06.", "The remaining notes are on the crystal's structure and ground state.", "The gap in r²SCAN+U+rVV10 may be too narrow, but a U on Mo or W can also open a gap in a crystal that is really a metal."]}, "run_times": {"this_property": ["HSE06 single point with band energies, 2 runs (18 atoms, 16 k-points, bands at 4 k-points, spin-polarised): 49 to 77 s each on 16 vCPUs.", "PBEsol+U single point, 2 runs (18 atoms, 8 k-points, spin-polarised): 9 to 13 s each on 4 vCPUs (Intel Xeon).", "PBEsol+U search for the lowest filling of the orbitals (18 atoms, 8 k-points, spin-polarised, light settings): 37 s on 4 vCPUs (Intel Xeon).", "Together these used 38 vCPU-minutes."]}}